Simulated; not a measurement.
{"formula": "Y2Ni2Ir", "space_group": "C2/c", "property": "optical response and colour of a metal", "method": {"name": "r²SCAN", "program": "dft", "known_error": "In our tests on 21 metals, its reflectance near 633 nm missed the measured one by 4 percentage points in the median, but by 19 to 28 in copper, TiN and AuAl₂, and in an earlier test by 38 in VN."}, "notes": ["The spectrum is that of independent particles, without local fields or spin–orbit coupling. The free electrons' damping isn't calculated, but taken as 0.1 eV. The transitions between bands are smeared by 0.1 eV, and their lifetimes, which would smooth peaks and dips, are left out.", "A reflectance is a flat surface's at normal incidence, and the colour is that of its mirror reflection in daylight. They and ε are means over polarisations. The film is free-standing and has that mean ε, and the sunlight is AM1.5G. The sphere is far smaller than the wavelength, and a value for a range is a mean over photon energy.", "The lowest plasmon is taken as the first energy at which ε₁ rises through zero with an ε₂ under 2, or under 5 if that zero is sharp. The strongest peak of energy loss can lie far higher. Over 8 eV ε₁ often grazes zero, so the plasmon can be many eV wide, and another zero could have counted. Its energy hasn't been tested against measurement."], "structure": {"cell": {"a": 8.76, "b": 5.274, "c": 7.96, "beta": 103.69}, "sites": [["Y", "8f", 0.1502, 0.1292, 0.1522], ["Ni", "8f", 0.1286, 0.3751, 0.4995], ["Ir", "4e", 0, 0.6565, 0.25]], "relaxed_in": "r²SCAN", "starting_structure": "a calculated one from the Alexandria database"}, "values": {"unscreened_plasma_energy_of_free_electrons_eV": 2.44, "least_unscreened_plasma_energy_over_polarisations_eV": 2.07, "polarisation_of_plasmon_and_onset": "in the direction in which the crystal conducts best", "lowest_plasmon_eV": 11.82, "interband_onset_eV": null, "reflectance_percent": {"450 nm": 55, "550 nm": 57, "633 nm": 57, "650 nm": 57}, "permittivity_at_633_nm": {"ε1": 1.0, "ε2": 24}, "interband_ε2": {"0.5 eV": 76, "0.75 eV": 53, "1 eV": 38, "1.25 eV": 30, "1.5 eV": 28, "2 eV": 23, "3 eV": 14, "5 eV": 7.5}, "colour_CIELAB": {"L*": 80, "a*": -1, "b*": 2, "C*": 2}, "sunlight_absorbed_by_an_opaque_piece_percent": 41, "daylight_through_a_10_nm_film_percent": 20, "width_of_hyperbolic_range_eV": 0.0, "absorption_of_a_small_sphere_in_water_um2_per_um3": {"400 to 700 nm": 14, "700 to 1350 nm": 4.7}, "mean_interband_ε2_from_800_to_2500_nm": 42}, "ground_state": {"method": "r²SCAN", "program": "dft", "energy_above_hull_meV_per_atom": 38, "magnetic_order": "none"}, "notes_on_the_results": {"notes": ["The free electrons' plasma energy is 2.44 eV (2.8 nearly perpendicular to the ab plane, 2.4 at 7° from a and 2.1 along b). The plasmon is given for light polarised in the direction in which the crystal conducts best. That polarisation's ε₁ first rises through zero at 9.50 eV, but with an ε₂ of 2.1 that is too damped to count as a plasmon. With such a loss a zero counts only if its width is under a fifth of its energy, and this one's width is 4.23 eV. The lowest zero that is sharp, or has little loss, is the plasmon at 11.82 eV.", "For light polarised in the direction in which the crystal conducts best, the ε₂ of the transitions between bands is already over 1 at 0.3 eV, the lowest energy that is looked at, so no onset is given. A clear window, in which it stays under 1 just above the plasmon, is looked for only where the plasmon lies under 5 eV.", "At 633 nm, by axis, ε is −6.8 + 21i along c, 3.8 + 22i along b and 6.1 + 27i perpendicular to the bc plane. Depending on the polarisation, the reflectance runs from 53 to 61%, a contrast of 7 points by the unrounded values.", "The absorption of a small sphere of it in water has no strong, clear peak between 0.5 and 5 eV, but rises to 72 μm² per μm³ by 5 eV. The sphere's plasmon needs ε₁ near −3.5 and a small ε₂.", "From 1.07 eV to 2.27 eV, ε₁ is negative for one polarisation and positive for another, and that is the widest of several such stretches. But to count as hyperbolic it has to be larger in size than ε₂ in both, and no such range is 0.05 eV wide. Within that stretch it comes nearest at 1.80 eV, where ε is −8.5 + 24i at 3° from c and 7.6 + 25i nearly perpendicular to the bc plane."]}, "run_times": {"this_property": ["r²SCAN single point with independent-particle optics (10 atoms, 384 k-points, 192-point k-mesh for the optics, 179 bands, k·p interpolation between the k-points): 1.9 min on 16 vCPUs (AMD EPYC)."]}}